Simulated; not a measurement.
{"series": "on β-Si₃N₄(0001) with 6.0 NH₂ and 6.0 NH per nm²: first TaCl₅ binds at N–H and loses Cl as HCl; then NH₃ replaces the grafted group's Cl with NH₂, releasing HCl (four times); and in this step MCl₃ binds at the grafted group's N–H and loses Cl as HCl", "what_changes": "the central atom M", "about": "These values are gathered from the members' own records, and the series may have further members that aren't given here. A pair of members is compared in the methods that have both. The methods disagree on it if two put it in opposite orders, each by more than any stated margin, and it's otherwise too close to tell if one is within that margin. Signs are counted likewise. A percentage is null where the mean size is within the margin. Agreement between methods doesn't show that they're right.", "quantities": [{"quantity": "the barrier from the lowest earlier minimum on the surface to the saddle, in eV", "methods_and_checks": ["Plane-wave PAW DFT on slabs in VASP 6.6.1, with no zero-point terms. A learned potential proposed the structures, r²SCAN+rVV10 converged them, and any other method is a single point on those. This sort of step missed our check against measurements. Against 4 measured apparent activation energies, of silanes with silica's OH and of water with Al–CH₃, with zero-point terms added, r²SCAN+rVV10 was off by 0.27 eV on average (31% of their mean size), and too low in 2. On the same structures the error was 0.26 eV (30%) in HSE06-D3(BJ), 0.28 eV (33%) in rev-vdW-DF2, 0.48 eV (56%) in RPBE. Of 5 differences over 0.3 eV between those cases, r²SCAN+rVV10 had the right sign in 3, and was off by 0.45 eV (55%) on average. One reference was measured in supercritical CO₂, and one is our slope through two measured rates. No barrier of a metal precursor, or on a nitride, was checked. As a rough test of energies, one molecule's ligand exchanges in r²SCAN+rVV10 released this share of a whole cycle's measured heat, which includes the film's condensation: 72% for Al₂O₃. These checks, and any counts of repeated searches, are from calculations in our DFT code, another code. On our DFT code's structures for 81 cases, VASP's barriers and energies differed from that code's by a mean 0.016 eV in r²SCAN+rVV10 (1.4% of their mean size), by 0.009 eV or less in HSE06-D3(BJ) and RPBE (under 1%), and by 0.031 eV in rev-vdW-DF2 (3%). In the 38 quickest of 64 cases that were repeated whole, r²SCAN+rVV10's values differed by a median 0.013 eV (1%). But three of those searches ended with another path or site, and had values up to fourfold, or 1.5 eV, apart. RPBE has no dispersion term, so can put a state that dispersion binds, as it does a large adsorbed molecule, far too high. The methods' agreement is therefore also counted without it. A value “on a cluster” is a hybrid's on the slab, corrected to the named method on a cluster that is cut from it, and so isn't independent of that hybrid's."], "members": [{"member": "Al (monomer)", "note": "Its own record lists a doubt. Its largest rise ends at a product far above its lowest. Its barrier is out of a deeper well, in which a ligand has passed to the surface.", "r²SCAN+rVV10": 1.37, "HSE06-D3(BJ)": 1.37, "rev-vdW-DF2": 1.28, "RPBE": 1.45, "ωB97M-V on a cluster": 1.54}, {"member": "B", "r²SCAN+rVV10": 0.94, "HSE06-D3(BJ)": 1.0, "rev-vdW-DF2": 0.91, "RPBE": 0.95, "ωB97M-V on a cluster": 1.07}], "agreement": {"margin": 0.03, "all methods but RPBE and ωB97M-V on a cluster": {"on_each_member's_sign": {"agree": 2, "disagree": 0}, "on_each_pair's_order": {"agree": 1, "disagree": 0}}, "all methods": {"on_each_member's_sign": {"agree": 2, "disagree": 0}, "on_each_pair's_order": {"agree": 1, "disagree": 0}}, "HSE06-D3(BJ) against r²SCAN+rVV10": {"on_each_member's_sign": {"agree": 2, "disagree": 0}, "on_each_pair's_order": {"agree": 1, "disagree": 0}, "mean_difference": 0.03, "mean_absolute_difference_as_percent_of_the_mean_size": 2.6, "mean_absolute_difference_in_changes_between_members_as_percent_of_their_mean_size": 14.0}, "rev-vdW-DF2 against r²SCAN+rVV10": {"on_each_member's_sign": {"agree": 2, "disagree": 0}, "on_each_pair's_order": {"agree": 1, "disagree": 0}, "mean_difference": -0.06, "mean_absolute_difference_as_percent_of_the_mean_size": 5.2, "mean_absolute_difference_in_changes_between_members_as_percent_of_their_mean_size": 14.0}, "RPBE against r²SCAN+rVV10": {"on_each_member's_sign": {"agree": 2, "disagree": 0}, "on_each_pair's_order": {"agree": 1, "disagree": 0}, "mean_difference": 0.045, "mean_absolute_difference_as_percent_of_the_mean_size": 3.9, "mean_absolute_difference_in_changes_between_members_as_percent_of_their_mean_size": 16.3}, "ωB97M-V on a cluster against r²SCAN+rVV10": {"on_each_member's_sign": {"agree": 2, "disagree": 0}, "on_each_pair's_order": {"agree": 1, "disagree": 0}, "mean_difference": 0.15, "mean_absolute_difference_as_percent_of_the_mean_size": 13.0, "mean_absolute_difference_in_changes_between_members_as_percent_of_their_mean_size": 9.3}}}, {"quantity": "the largest rise on the whole way from the reactants to the products, any desorption included, in eV", "methods_and_checks": ["Plane-wave PAW DFT on slabs in VASP 6.6.1, with no zero-point terms. A learned potential proposed the structures, r²SCAN+rVV10 converged them, and any other method is a single point on those. This sort of step missed our check against measurements. Against 4 measured apparent activation energies, of silanes with silica's OH and of water with Al–CH₃, with zero-point terms added, r²SCAN+rVV10 was off by 0.27 eV on average (31% of their mean size), and too low in 2. On the same structures the error was 0.26 eV (30%) in HSE06-D3(BJ), 0.28 eV (33%) in rev-vdW-DF2, 0.48 eV (56%) in RPBE. Of 5 differences over 0.3 eV between those cases, r²SCAN+rVV10 had the right sign in 3, and was off by 0.45 eV (55%) on average. One reference was measured in supercritical CO₂, and one is our slope through two measured rates. No barrier of a metal precursor, or on a nitride, was checked. As a rough test of energies, one molecule's ligand exchanges in r²SCAN+rVV10 released this share of a whole cycle's measured heat, which includes the film's condensation: 72% for Al₂O₃. These checks, and any counts of repeated searches, are from calculations in our DFT code, another code. On our DFT code's structures for 81 cases, VASP's barriers and energies differed from that code's by a mean 0.016 eV in r²SCAN+rVV10 (1.4% of their mean size), by 0.009 eV or less in HSE06-D3(BJ) and RPBE (under 1%), and by 0.031 eV in rev-vdW-DF2 (3%). In the 38 quickest of 64 cases that were repeated whole, r²SCAN+rVV10's values differed by a median 0.013 eV (1%). But three of those searches ended with another path or site, and had values up to fourfold, or 1.5 eV, apart. RPBE has no dispersion term, so can put a state that dispersion binds, as it does a large adsorbed molecule, far too high. The methods' agreement is therefore also counted without it. A value “on a cluster” is a hybrid's on the slab, corrected to the named method on a cluster that is cut from it, and so isn't independent of that hybrid's."], "members": [{"member": "Al (monomer)", "note": "Its own record lists a doubt. Its largest rise ends at a product far above its lowest. Its barrier is out of a deeper well, in which a ligand has passed to the surface.", "r²SCAN+rVV10": 2.23, "HSE06-D3(BJ)": 2.15, "rev-vdW-DF2": 2.07, "RPBE": 1.65, "ωB97M-V on a cluster": 2.17}, {"member": "B", "r²SCAN+rVV10": 1.53, "HSE06-D3(BJ)": 1.57, "rev-vdW-DF2": 1.44, "RPBE": 0.95, "ωB97M-V on a cluster": 1.53}], "agreement": {"margin": 0.03, "all methods but RPBE and ωB97M-V on a cluster": {"on_each_member's_sign": {"agree": 2, "disagree": 0}, "on_each_pair's_order": {"agree": 1, "disagree": 0}}, "all methods": {"on_each_member's_sign": {"agree": 2, "disagree": 0}, "on_each_pair's_order": {"agree": 1, "disagree": 0}}, "HSE06-D3(BJ) against r²SCAN+rVV10": {"on_each_member's_sign": {"agree": 2, "disagree": 0}, "on_each_pair's_order": {"agree": 1, "disagree": 0}, "mean_difference": -0.02, "mean_absolute_difference_as_percent_of_the_mean_size": 3.2, "mean_absolute_difference_in_changes_between_members_as_percent_of_their_mean_size": 17.1}, "rev-vdW-DF2 against r²SCAN+rVV10": {"on_each_member's_sign": {"agree": 2, "disagree": 0}, "on_each_pair's_order": {"agree": 1, "disagree": 0}, "mean_difference": -0.125, "mean_absolute_difference_as_percent_of_the_mean_size": 6.6, "mean_absolute_difference_in_changes_between_members_as_percent_of_their_mean_size": 10.0}, "RPBE against r²SCAN+rVV10": {"on_each_member's_sign": {"agree": 2, "disagree": 0}, "on_each_pair's_order": {"agree": 1, "disagree": 0}, "mean_difference": -0.58, "mean_absolute_difference_as_percent_of_the_mean_size": 30.9, "mean_absolute_difference_in_changes_between_members_as_percent_of_their_mean_size": 0.0}, "ωB97M-V on a cluster against r²SCAN+rVV10": {"on_each_member's_sign": {"agree": 2, "disagree": 0}, "on_each_pair's_order": {"agree": 1, "disagree": 0}, "mean_difference": -0.03, "mean_absolute_difference_as_percent_of_the_mean_size": 1.6, "mean_absolute_difference_in_changes_between_members_as_percent_of_their_mean_size": 8.6}}}, {"quantity": "the saddle's energy from the gas, in eV", "methods_and_checks": ["Plane-wave PAW DFT on slabs in VASP 6.6.1, with no zero-point terms. A learned potential proposed the structures, r²SCAN+rVV10 converged them, and any other method is a single point on those. This sort of step missed our check against measurements. Against 4 measured apparent activation energies, of silanes with silica's OH and of water with Al–CH₃, with zero-point terms added, r²SCAN+rVV10 was off by 0.27 eV on average (31% of their mean size), and too low in 2. On the same structures the error was 0.26 eV (30%) in HSE06-D3(BJ), 0.28 eV (33%) in rev-vdW-DF2, 0.48 eV (56%) in RPBE. Of 5 differences over 0.3 eV between those cases, r²SCAN+rVV10 had the right sign in 3, and was off by 0.45 eV (55%) on average. One reference was measured in supercritical CO₂, and one is our slope through two measured rates. No barrier of a metal precursor, or on a nitride, was checked. As a rough test of energies, one molecule's ligand exchanges in r²SCAN+rVV10 released this share of a whole cycle's measured heat, which includes the film's condensation: 72% for Al₂O₃. These checks, and any counts of repeated searches, are from calculations in our DFT code, another code. On our DFT code's structures for 81 cases, VASP's barriers and energies differed from that code's by a mean 0.016 eV in r²SCAN+rVV10 (1.4% of their mean size), by 0.009 eV or less in HSE06-D3(BJ) and RPBE (under 1%), and by 0.031 eV in rev-vdW-DF2 (3%). In the 38 quickest of 64 cases that were repeated whole, r²SCAN+rVV10's values differed by a median 0.013 eV (1%). But three of those searches ended with another path or site, and had values up to fourfold, or 1.5 eV, apart. RPBE has no dispersion term, so can put a state that dispersion binds, as it does a large adsorbed molecule, far too high. The methods' agreement is therefore also counted without it. A value “on a cluster” is a hybrid's on the slab, corrected to the named method on a cluster that is cut from it, and so isn't independent of that hybrid's."], "members": [{"member": "Al (monomer)", "note": "Its own record lists a doubt. Its largest rise ends at a product far above its lowest. Its barrier is out of a deeper well, in which a ligand has passed to the surface.", "r²SCAN+rVV10": -1.6, "HSE06-D3(BJ)": -1.6, "rev-vdW-DF2": -1.4, "RPBE": -0.34, "ωB97M-V on a cluster": -1.42}, {"member": "B", "r²SCAN+rVV10": -1.2, "HSE06-D3(BJ)": -1.23, "rev-vdW-DF2": -1.09, "RPBE": -0.1, "ωB97M-V on a cluster": -1.13}], "agreement": {"margin": 0.03, "all methods but RPBE and ωB97M-V on a cluster": {"on_each_member's_sign": {"agree": 2, "disagree": 0}, "on_each_pair's_order": {"agree": 1, "disagree": 0}}, "all methods": {"on_each_member's_sign": {"agree": 2, "disagree": 0}, "on_each_pair's_order": {"agree": 1, "disagree": 0}}, "HSE06-D3(BJ) against r²SCAN+rVV10": {"on_each_member's_sign": {"agree": 2, "disagree": 0}, "on_each_pair's_order": {"agree": 1, "disagree": 0}, "mean_difference": -0.015, "mean_absolute_difference_as_percent_of_the_mean_size": 1.1, "mean_absolute_difference_in_changes_between_members_as_percent_of_their_mean_size": 7.5}, "rev-vdW-DF2 against r²SCAN+rVV10": {"on_each_member's_sign": {"agree": 2, "disagree": 0}, "on_each_pair's_order": {"agree": 1, "disagree": 0}, "mean_difference": 0.155, "mean_absolute_difference_as_percent_of_the_mean_size": 11.1, "mean_absolute_difference_in_changes_between_members_as_percent_of_their_mean_size": 22.5}, "RPBE against r²SCAN+rVV10": {"on_each_member's_sign": {"agree": 2, "disagree": 0}, "on_each_pair's_order": {"agree": 1, "disagree": 0}, "mean_difference": 1.18, "mean_absolute_difference_as_percent_of_the_mean_size": 84.3, "mean_absolute_difference_in_changes_between_members_as_percent_of_their_mean_size": 40.0}, "ωB97M-V on a cluster against r²SCAN+rVV10": {"on_each_member's_sign": {"agree": 2, "disagree": 0}, "on_each_pair's_order": {"agree": 1, "disagree": 0}, "mean_difference": 0.125, "mean_absolute_difference_as_percent_of_the_mean_size": 8.9, "mean_absolute_difference_in_changes_between_members_as_percent_of_their_mean_size": 27.5}}}, {"quantity": "the adsorption energy, in eV", "methods_and_checks": ["Plane-wave PAW DFT on slabs in VASP 6.6.1, with no zero-point terms. A learned potential proposed the structures, r²SCAN+rVV10 converged them, and any other method is a single point on those. This sort of step missed our check against measurements. Against 4 measured apparent activation energies, of silanes with silica's OH and of water with Al–CH₃, with zero-point terms added, r²SCAN+rVV10 was off by 0.27 eV on average (31% of their mean size), and too low in 2. On the same structures the error was 0.26 eV (30%) in HSE06-D3(BJ), 0.28 eV (33%) in rev-vdW-DF2, 0.48 eV (56%) in RPBE. Of 5 differences over 0.3 eV between those cases, r²SCAN+rVV10 had the right sign in 3, and was off by 0.45 eV (55%) on average. One reference was measured in supercritical CO₂, and one is our slope through two measured rates. No barrier of a metal precursor, or on a nitride, was checked. As a rough test of energies, one molecule's ligand exchanges in r²SCAN+rVV10 released this share of a whole cycle's measured heat, which includes the film's condensation: 72% for Al₂O₃. These checks, and any counts of repeated searches, are from calculations in our DFT code, another code. On our DFT code's structures for 81 cases, VASP's barriers and energies differed from that code's by a mean 0.016 eV in r²SCAN+rVV10 (1.4% of their mean size), by 0.009 eV or less in HSE06-D3(BJ) and RPBE (under 1%), and by 0.031 eV in rev-vdW-DF2 (3%). In the 38 quickest of 64 cases that were repeated whole, r²SCAN+rVV10's values differed by a median 0.013 eV (1%). But three of those searches ended with another path or site, and had values up to fourfold, or 1.5 eV, apart. RPBE has no dispersion term, so can put a state that dispersion binds, as it does a large adsorbed molecule, far too high. The methods' agreement is therefore also counted without it. A value “on a cluster” is a hybrid's on the slab, corrected to the named method on a cluster that is cut from it, and so isn't independent of that hybrid's."], "members": [{"member": "Al (monomer)", "note": "Its own record lists a doubt. Its largest rise ends at a product far above its lowest. Its barrier is out of a deeper well, in which a ligand has passed to the surface.", "r²SCAN+rVV10": -2.81, "HSE06-D3(BJ)": -2.89, "rev-vdW-DF2": -2.57, "RPBE": -1.7, "ωB97M-V on a cluster": -2.85}, {"member": "B", "r²SCAN+rVV10": -2.14, "HSE06-D3(BJ)": -2.23, "rev-vdW-DF2": -2.0, "RPBE": -1.05, "ωB97M-V on a cluster": -2.2}], "agreement": {"margin": 0.03, "all methods but RPBE and ωB97M-V on a cluster": {"on_each_member's_sign": {"agree": 2, "disagree": 0}, "on_each_pair's_order": {"agree": 1, "disagree": 0}}, "all methods": {"on_each_member's_sign": {"agree": 2, "disagree": 0}, "on_each_pair's_order": {"agree": 1, "disagree": 0}}, "HSE06-D3(BJ) against r²SCAN+rVV10": {"on_each_member's_sign": {"agree": 2, "disagree": 0}, "on_each_pair's_order": {"agree": 1, "disagree": 0}, "mean_difference": -0.085, "mean_absolute_difference_as_percent_of_the_mean_size": 3.4, "mean_absolute_difference_in_changes_between_members_as_percent_of_their_mean_size": 1.5}, "rev-vdW-DF2 against r²SCAN+rVV10": {"on_each_member's_sign": {"agree": 2, "disagree": 0}, "on_each_pair's_order": {"agree": 1, "disagree": 0}, "mean_difference": 0.19, "mean_absolute_difference_as_percent_of_the_mean_size": 7.7, "mean_absolute_difference_in_changes_between_members_as_percent_of_their_mean_size": 14.9}, "RPBE against r²SCAN+rVV10": {"on_each_member's_sign": {"agree": 2, "disagree": 0}, "on_each_pair's_order": {"agree": 1, "disagree": 0}, "mean_difference": 1.1, "mean_absolute_difference_as_percent_of_the_mean_size": 44.4, "mean_absolute_difference_in_changes_between_members_as_percent_of_their_mean_size": 3.0}, "ωB97M-V on a cluster against r²SCAN+rVV10": {"on_each_member's_sign": {"agree": 2, "disagree": 0}, "on_each_pair's_order": {"agree": 1, "disagree": 0}, "mean_difference": -0.05, "mean_absolute_difference_as_percent_of_the_mean_size": 2.0, "mean_absolute_difference_in_changes_between_members_as_percent_of_their_mean_size": 3.0}}}, {"quantity": "the reaction energy, in eV", "methods_and_checks": ["Plane-wave PAW DFT on slabs in VASP 6.6.1, with no zero-point terms. A learned potential proposed the structures, r²SCAN+rVV10 converged them, and any other method is a single point on those. This sort of step missed our check against measurements. Against 4 measured apparent activation energies, of silanes with silica's OH and of water with Al–CH₃, with zero-point terms added, r²SCAN+rVV10 was off by 0.27 eV on average (31% of their mean size), and too low in 2. On the same structures the error was 0.26 eV (30%) in HSE06-D3(BJ), 0.28 eV (33%) in rev-vdW-DF2, 0.48 eV (56%) in RPBE. Of 5 differences over 0.3 eV between those cases, r²SCAN+rVV10 had the right sign in 3, and was off by 0.45 eV (55%) on average. One reference was measured in supercritical CO₂, and one is our slope through two measured rates. No barrier of a metal precursor, or on a nitride, was checked. As a rough test of energies, one molecule's ligand exchanges in r²SCAN+rVV10 released this share of a whole cycle's measured heat, which includes the film's condensation: 72% for Al₂O₃. These checks, and any counts of repeated searches, are from calculations in our DFT code, another code. On our DFT code's structures for 81 cases, VASP's barriers and energies differed from that code's by a mean 0.016 eV in r²SCAN+rVV10 (1.4% of their mean size), by 0.009 eV or less in HSE06-D3(BJ) and RPBE (under 1%), and by 0.031 eV in rev-vdW-DF2 (3%). In the 38 quickest of 64 cases that were repeated whole, r²SCAN+rVV10's values differed by a median 0.013 eV (1%). But three of those searches ended with another path or site, and had values up to fourfold, or 1.5 eV, apart. RPBE has no dispersion term, so can put a state that dispersion binds, as it does a large adsorbed molecule, far too high. The methods' agreement is therefore also counted without it. A value “on a cluster” is a hybrid's on the slab, corrected to the named method on a cluster that is cut from it, and so isn't independent of that hybrid's."], "members": [{"member": "Al (monomer)", "note": "Its own record lists a doubt. Its largest rise ends at a product far above its lowest. Its barrier is out of a deeper well, in which a ligand has passed to the surface.", "r²SCAN+rVV10": -1.29, "HSE06-D3(BJ)": -1.36, "rev-vdW-DF2": -1.15, "RPBE": -0.73}, {"member": "B", "r²SCAN+rVV10": -0.83, "HSE06-D3(BJ)": -0.88, "rev-vdW-DF2": -0.76, "RPBE": -0.38}], "agreement": {"margin": 0.03, "all methods but RPBE": {"on_each_member's_sign": {"agree": 2, "disagree": 0}, "on_each_pair's_order": {"agree": 1, "disagree": 0}}, "all methods": {"on_each_member's_sign": {"agree": 2, "disagree": 0}, "on_each_pair's_order": {"agree": 1, "disagree": 0}}, "HSE06-D3(BJ) against r²SCAN+rVV10": {"on_each_member's_sign": {"agree": 2, "disagree": 0}, "on_each_pair's_order": {"agree": 1, "disagree": 0}, "mean_difference": -0.06, "mean_absolute_difference_as_percent_of_the_mean_size": 5.7, "mean_absolute_difference_in_changes_between_members_as_percent_of_their_mean_size": 4.3}, "rev-vdW-DF2 against r²SCAN+rVV10": {"on_each_member's_sign": {"agree": 2, "disagree": 0}, "on_each_pair's_order": {"agree": 1, "disagree": 0}, "mean_difference": 0.105, "mean_absolute_difference_as_percent_of_the_mean_size": 9.9, "mean_absolute_difference_in_changes_between_members_as_percent_of_their_mean_size": 15.2}, "RPBE against r²SCAN+rVV10": {"on_each_member's_sign": {"agree": 2, "disagree": 0}, "on_each_pair's_order": {"agree": 1, "disagree": 0}, "mean_difference": 0.505, "mean_absolute_difference_as_percent_of_the_mean_size": 47.6, "mean_absolute_difference_in_changes_between_members_as_percent_of_their_mean_size": 23.9}}}]}